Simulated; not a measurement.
{"property": "migration barrier of a dopant or an impurity", "host": "Sc2O3", "host_structure": "bixbyite", "guest": "Pd", "defect": "interstitial Pd", "charge": 2, "unpaired_electrons": 2, "choice_of_charge": "A rough first look in r²SCAN tried the charges +2, +1 and 0. This one was taken as the lowest of those over part of the gap. It needn't be the stable one at a given Fermi level.", "definition": "The highest point of the lowest path that was found on which the guest can travel without end in at least one direction, counted from the defect's lowest form (a form is a relaxed local minimum), at a fixed charge and spin. As for diffusion in equilibrium, the path needn't pass through that form, though a guest that starts there has to get out of it first. The guest may take a host atom's site while that atom stays beside it (within 3.3 Å for the lowest form, unless the path has a lower one, and about 4.7 Å on the way, or 0.3 Å more in the larger cell). It leaves out the energy to form the defect, and any trapping at others.", "method": "Plane-wave PAW DFT in our DFT code, on the host's r²SCAN lattice, with the supercell fixed and all atoms free. Forms were relaxed from many starts and joined by climbing-image elastic bands, in r²SCAN at 420 eV, in 80 sites with one mean-value k-point. The search then went on from its low forms and hops in 320 sites with the Γ point. In all it took 219 relaxations and 138 bands in r²SCAN. r²SCAN's barrier is from single points on the deciding structures, at 520 eV with one mean-value k-point. HSE06's adds to each of those the change from r²SCAN to HSE06 in the 80-site cell, where both relaxed the forms and the bands. HSE06 had no search of its own. The number of unpaired electrons was held, and a path on which it changes could be lower. A charged cell has a uniform background, and no correction, which would nearly cancel in a barrier. There is no zero-point, thermal, spin–orbit or added dispersion term.", "known_errors": "Against measured barriers of interstitials, r²SCAN missed 13 in covalent semiconductors, mostly silicon, by 0.11 eV on average (at worst 0.75 too low); 5 of H, Li and He in TiO₂, SnO₂ and In₂O₃ by 0.42 eV on average (at worst 1.15 too low); and 10 loosely measured ones, most in nitrides, by 0.43 eV on average (at worst 1.15 too low). HSE06 did about as well. None was of a halogen or in HfO₂, ZrO₂ or Al₂O₃, and a measured barrier can include trapping or be along a harder direction. The search can miss a lower form or path. A second one, with other random starts and twice the effort, moved 3 of 97 barriers by over 0.1 eV. VASP, on the same structures, came within 0.02 eV of 18 r²SCAN barriers of closed-shell defects in hosts with a gap, on average, and 0.11 at worst.", "doubts": ["Some of these results are doubtful; see the notes after them."], "migration_barrier_eV": {"r2SCAN": 1.98, "HSE06": 2.07}, "r2SCAN_barrier_is_for_travel": "in all three dimensions", "directions": {"about": "These are r²SCAN's as relaxed, and those by extent count from form A. Directions and planes are in the conventional cell, and stand for their equivalents, which together may span more dimensions than one path does. All but the lowest had a lighter search, and so are upper bounds.", "r2SCAN_barriers_by_extent_of_travel_eV": {"in all three dimensions": 1.98}}, "path": {"about": "Structures and energies here are r²SCAN's as relaxed, before the final single points, and energies count from form A. A letter stands for all of a form's copies by symmetry, and a hop may be taken either way. Up to five of the lowest forms are listed, with those on the path. Other atoms than those named may lie well off their sites.", "forms": {"A": {"r2SCAN_energy_eV": 0.0, "is": "Pd between the sites. Nearest to the guest are 6 O at 2.19 to 2.24 Å and 4 Sc at 2.56 to 2.58 Å."}, "B": {"r2SCAN_energy_eV": 0.14, "is": "Pd between the sites. Nearest to the guest are 6 O at 2.18 Å and at least 6 Sc at 2.68 Å."}, "C": {"r2SCAN_energy_eV": 1.02, "is": "Pd between the sites, with a displaced Sc atom 2.7 Å from it. Nearest to the guest are 3 O at 2.01 Å."}, "D": {"r2SCAN_energy_eV": 1.6, "is": "Pd 0.4 Å from a site of Sc, with a displaced Sc atom 2.5 Å from it. Nearest to the guest are 5 O at 2.12 to 2.34 Å, 1 Sc at 2.53 Å and 1 O at 2.54 Å."}, "E": {"r2SCAN_energy_eV": 1.66, "is": "Pd between the sites. Nearest to the guest are 6 O at 2.06 to 2.28 Å and 1 Sc at 2.43 Å."}}, "hops": [{"hop": 1, "between": ["E", "A"], "largest_moves": "Pd by 2.2 Å", "r2SCAN_energies_along_it_eV": [1.66, 1.82, 1.98, 1.86, 1.09, 0.32, 0.0], "is_the_highest": true, "its_moments_or_occupations_change_on_the_way": true}], "a_sequence_of_hops_that_repeats": [1, 1], "at_the_highest_saddle": "Nearest to the guest are 4 O at 1.95 to 2.32 Å."}, "other_spins_with_energies_over_this_lowest_form": [{"unpaired_electrons": 0, "is_a_closed_shell": true, "lowest_form_eV": {"r2SCAN": 0.2, "HSE06": 0.16}, "top_of_its_path_eV": {"r2SCAN": 1.37, "HSE06": 1.28}}], "r2SCAN_as_relaxed_by_sites_in_the_supercell_eV": {"80": 1.99, "320": 1.98, "80, for the larger cell's form and saddle": 1.99}, "structures": {"about": "The cells are the host's r²SCAN ones. The atoms are those within 4.5 Å of the guest, in Å from it, as r²SCAN relaxed them. The saddle needn't lie beside the lowest form.", "space_group": "Ia-3 (206)", "conventional_cell_ang": [[9.835, 0.0, 0.0], [0.0, 9.835, 0.0], [0.0, 0.0, 9.835]], "supercell_ang": [[-9.835, 9.835, 9.835], [9.835, -9.835, 9.835], [9.835, 9.835, -9.835]], "lowest_form": ["Pd 0.00 0.00 0.00", "O 0.11 -2.18 -0.04", "O -2.18 0.04 -0.11", "O 0.04 0.11 2.18", "O -0.32 0.04 -2.21", "O 2.21 -0.32 -0.04", "O 0.04 2.21 0.32", "Sc -1.48 -1.48 1.48", "Sc -1.39 1.72 -1.33", "Sc 1.33 -1.39 -1.72", "Sc 1.72 1.33 1.39", "O 2.37 0.09 -2.74", "O 0.09 2.74 -2.37", "O 2.74 2.37 -0.09", "O -2.58 -2.69 0.32", "O -0.32 -2.58 2.69", "O -2.69 -0.32 2.58", "Sc -1.26 -3.38 -1.22", "Sc -3.38 1.22 1.26", "Sc 1.22 -1.26 3.38", "O 0.06 -2.67 -2.74", "O -2.67 2.74 -0.06", "O 2.74 0.06 2.67", "Sc 0.85 1.22 -3.67", "Sc 3.67 0.85 -1.22", "Sc 1.22 3.67 -0.85", "Sc -3.75 -1.28 -0.86", "Sc 0.86 -3.75 1.28", "Sc -1.28 0.86 3.75", "Sc -1.28 -1.27 -3.68", "Sc -1.27 3.68 1.28", "Sc 3.68 -1.28 1.27", "O -2.64 -2.20 -2.36", "O 2.36 -2.64 2.20", "O -2.20 2.36 2.64", "O -2.60 2.33 -2.80", "O 2.80 -2.60 -2.33", "O 2.33 2.80 2.60"], "highest_saddle": ["Pd 0.00 0.00 0.00", "O 0.17 -1.48 1.27", "O 0.55 1.37 -1.31", "O -1.69 0.71 1.08", "O 0.93 -1.44 -1.56", "Sc 2.43 -0.41 -0.48", "Sc -0.71 -0.24 -2.53", "Sc -1.07 2.42 -0.29", "O -1.79 -1.67 -1.25", "Sc -0.68 -0.27 2.77", "Sc -0.33 -2.86 -0.28", "O -2.12 1.06 -1.67", "O 2.79 0.95 1.03", "Sc -3.14 -0.26 -0.29", "O 0.51 3.30 0.67", "O 0.89 1.02 3.28", "O 3.15 -1.76 0.75", "Sc 1.81 -2.42 2.28", "Sc 1.81 2.52 2.18", "O 3.37 0.82 -1.67", "Sc 1.90 1.94 -2.83", "O 0.45 0.71 -3.91", "O 0.90 -3.93 1.13", "O 0.54 -1.65 3.83", "O -2.19 3.42 1.13", "Sc -3.12 1.87 2.23", "O -1.81 -3.82 0.67", "O -2.20 -1.56 3.33", "O -1.83 1.15 3.77", "O -4.00 -1.53 1.12", "O -1.72 -1.21 -3.93", "O -1.75 3.81 -1.58"]}, "notes_on_the_results": {"doubts": ["If the spin changes on the way, to 0 unpaired electrons, the barrier in r²SCAN could be as low as 1.37 eV. The crossing between the spins wasn't calculated.", "If the spin changes on the way, to 0 unpaired electrons, the barrier in HSE06 could be as low as 1.28 eV. The crossing between the spins wasn't calculated."]}, "warnings_in_any_run_including_those_set_aside": {"cutoff_below_recommended": "The cutoff of 420 eV is below the recommended 500 eV.", "changed_orbitals": "An atom's p, d or f electrons moved to other orbitals or atoms between two SCF runs.", "changed_spin": "The magnetic moment of an atom or the cell changed by 0.3 Bohr magnetons between two SCF runs.", "lost_moment": "An atom or the cell lost its initial magnetic moment.", "neb_electronic_states": "The barrier may be based on energies from two different electronic states.", "neb_end_point": "The last end point is at least 0.218 eV higher than another geometry on the same side of the energy maximum, so the barrier from this end point is underestimated.", "barrier_in_doubt": "The path is highest at an end point, so it has no barrier, to the accuracy of force_tolerance."}, "run_times": ["a first look at one charge, with several r²SCAN relaxations side by side, in our DFT code (81 atoms): 346 s on 16 vCPUs (AMD EPYC).", "a stretch of the search, which is many r²SCAN relaxations and elastic bands, in our DFT code, 5 runs (81 to 321 atoms): 750 to 6,792 s each on 16 vCPUs (AMD EPYC).", "r²SCAN single point, in our DFT code, 6 runs (81 atoms): 12 to 28 s each on 16 vCPUs (AMD EPYC).", "a stretch of the search, which is many r²SCAN relaxations and elastic bands, in our DFT code (321 atoms): 3,983 s on 32 vCPUs (AMD EPYC).", "r²SCAN single point, at the higher cutoff and on the finer mesh, in our DFT code, 7 runs (321 atoms): 157 to 429 s each on 16 vCPUs (AMD EPYC).", "relaxations in r²SCAN and then in HSE06, in our DFT code, 4 runs (81 atoms): 80 to 174 s each on 16 vCPUs (AMD EPYC).", "elastic bands in r²SCAN and then in HSE06, with their ends' relaxations, in our DFT code, 3 runs (81 atoms): 429 to 1,581 s each on 16 vCPUs (AMD EPYC).", "HSE06 single point, in our DFT code, 2 runs (81 atoms): 56 to 178 s each on 16 vCPUs (AMD EPYC).", "r²SCAN single points that test a closed shell against spin-polarised states, in our DFT code (321 atoms): 666 s on 16 vCPUs (AMD EPYC).", "r²SCAN and HSE06 single points that test a closed shell against spin-polarised states, in our DFT code, 2 runs (81 atoms): 329 to 352 s each on 16 vCPUs (AMD EPYC)."]}